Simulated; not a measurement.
{"formula": "Mg2MnRh9", "space_group": "P4/mmm", "property": "magnetocrystalline anisotropy and orbital moments", "method": {"name": "r²SCAN with spin–orbit coupling, in the projected form, by second variation, summed by tetrahedra", "program": "dft", "known_error": "On 20 ferromagnetic metals in our tests, given their measured structures and orders, it had the measured easy direction for 16 and the anisotropy constant within a factor of two for 10, but another order can reverse its sign. r²SCAN has no unique form for spins that can tilt. On 60 random magnets with small cells, in the DFT code but with smearing, older PAW data and coarser k-meshes, the spin–orbit part in its multicollinear form, which we trust less, differed from the projected form's by a median of 21%, and had the other sign for 6. In the projected form, second variation came within 10% of self-consistent runs for 56 of the 58 of those that had both."}, "notes": ["The anisotropy is for 0 K, and includes the dipolar energy. We haven't tested the orbital moments against measurements.", "An element's sites are numbered as they come in the structure.", "The remaining notes are on the crystal's structure and ground state.", "r²SCAN can give a metal moments that are too large, or that the real one lacks, and can choose the wrong order."], "caution": "The crystal's structure or ground state is in some doubt; see the notes after the results.", "values": {"anisotropy_constant_MJ_per_m3": -0.34, "anisotropy_energy_meV_per_magnetic_atom": -0.36, "easy_plane_at_right_angles_to": "c", "direction_is_clear_of_the_k_point_error": true, "field_that_turns_it_out_of_the_plane_T": 3.6, "spin_magnetisation_T": 0.24, "orbital_moments_μB": {"spins along c": {"Mn": 0.021, "Rh1": 0.024, "Rh3": 0.0, "Rh4": 0.027}, "spins along a": {"Mn": 0.021, "Rh1": 0.025, "Rh3": 0.008, "Rh4": 0.022}}}, "structure": {"cell": {"a": 3.821, "c": 11.548}, "sites": [["Mg", "2g", 0, 0, 0.3326], ["Mn", "1a", 0, 0, 0], ["Rh", "1c", 0.5, 0.5, 0], ["Rh", "2e", 0, 0.5, 0.5], ["Rh", "2h", 0.5, 0.5, 0.3308], ["Rh", "4i", 0, 0.5, 0.163]], "relaxed_in": "r²SCAN", "starting_structure": "a calculated one from the Alexandria database"}, "ground_state": {"method": "r²SCAN", "program": "dft", "energy_above_hull_meV_per_atom": 53, "magnetic_order": "ferromagnetic", "kind_of_order_is_decided_in_this_method": false}, "notes_on_the_results": {"notes": ["Spin–orbit coupling is added to the collinear state by second variation. In r²SCAN the spin moments within atomic spheres are Mn 3.78, Rh3 −0.05, Rh4 −0.09 μB.", "The spins lie in the plane at right angles to c. Along c they cost 0.358 meV per magnetic atom more, so K = −0.340 MJ/m³, to within about 0.066 from the k-points and how they are summed.", "In meV per magnetic atom, the energy along a less that along c is made of −0.180 from spin–orbit coupling in second variation with smearing, −0.113 from removing the smearing and −0.064 from the dipolar fields between the atoms (without a sample's shape). Half the change in each element's spin–orbit energy is Mg +0.000, Mn +0.005, Rh −0.179. That splits what two elements cause together equally between them, and would add up to the first part if second order were exact. The shares leave out what removing the smearing adds, so they are at best a rough guide to which element causes the anisotropy.", "Orbital moments are means over a site's atoms, projected on orthogonalised (Löwdin) atomic orbitals, in second variation, and positive where parallel to the atom's spin.", "As a magnet it has no easy axis, and so no magnetic hardness.", "The dipolar part is summed over the spin density of the run without spin–orbit coupling. It leaves out each atom's field on itself, taking an atom to be all the points that lie nearest to it.", "In its projected form, r²SCAN sees the spin density only along the direction that is being tested, so a tilt of the spins away from that direction has no exchange field.", "The finest k-mesh has 2,304 points. The directions' energies are summed on it by tetrahedra, which have no smearing but converge more slowly with the k-mesh. The density, the spin and orbital moments and the elements' shares have a Gaussian smearing of 0.1 eV. The PAW data and the cutoff, of 528 eV, are the defaults of the DFT code.", "The remaining notes are on the crystal's structure and ground state.", "The magnetic order is undecided, since the lowest states are too close to rank with confidence."]}, "run_times": {"this_property": ["r²SCAN single point (12 atoms, 288 k-points, spin-polarised): 39 s on 4 vCPUs (Intel Xeon).", "NumPy and SciPy, dipolar sum over the spin density: 6 s on 4 vCPUs (Intel Xeon).", "r²SCAN single point with force-theorem magnetic anisotropy, continued from the converged state (12 atoms, 288 k-points, 2,304-point k-mesh for the non-self-consistent bands, spin-polarised): 4.9 min on 4 vCPUs (Intel Xeon).", "Together these used 23 vCPU-minutes."]}}